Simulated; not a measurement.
{"formula": "Cs2ZnGe3Se8", "space_group": "P2_12_12_1", "property": "relaxed structure and ground state", "method": {"name": "PBE", "program": "dft", "in_general": "The crystal is relaxed with density functional theory in a plane-wave PAW code, using PBE, a GGA functional, with spin. DFT starts from a learned potential's guess (PET-MAD or PET-OMat) where that lies near the starting structure, and from the starting structure too where the guess goes far. A few collinear magnetic orders are tried wherever a moment survives, and the relaxation keeps the starting symmetry unless such an order lowers it. All this is at 0 K, for perfectly ordered crystals, without zero-point energy, spin–orbit coupling, a Hubbard U or long-range dispersion forces."}, "values": {"volume_Å3_per_atom": 34.14, "density_g_per_cm3": 4.1, "formation_energy_eV_per_atom": -0.662, "band_gap_eV": 1.38, "least_direct_gap_eV": 1.38, "magnetic_order": "none"}, "structure": {"cell": {"a": 7.723, "b": 13.803, "c": 17.936}, "sites": [["Cs", "4a", 0.2346, 0.208, 0.3497], ["Cs", "4a", 0.2487, 0.1285, 0.9431], ["Zn", "4a", 0.0096, 0.9944, 0.6482], ["Ge", "4a", 0.0103, 0.5244, 0.3491], ["Ge", "4a", 0.2298, 0.5492, 0.6831], ["Ge", "4a", 0.2408, 0.5479, 0.0212], ["Se", "4a", 0.0035, 0.9133, 0.0445], ["Se", "4a", 0.0027, 0.9157, 0.2585], ["Se", "4a", 0.0143, 0.1085, 0.7561], ["Se", "4a", 0.0168, 0.0993, 0.5339], ["Se", "4a", 0.2231, 0.381, 0.6436], ["Se", "4a", 0.2404, 0.1221, 0.1504], ["Se", "4a", 0.2386, 0.3791, 0.848], ["Se", "4a", 0.2442, 0.3789, 0.0595]], "relaxed_in": "PBE", "starting_structure": "a measured one from the Crystallography Open Database", "before_relaxation": {"space_group": "P2_12_12_1", "cell": {"a": 7.576, "b": 12.619, "c": 17.654}, "sites": [["Cs", "4a", 0.2452, 0.1851, 0.3484], ["Cs", "4a", 0.2486, 0.1255, 0.9464], ["Zn", "4a", 0.0125, 0.9973, 0.6516], ["Ge", "4a", 0.0114, 0.5195, 0.3476], ["Ge", "4a", 0.2362, 0.549, 0.679], ["Ge", "4a", 0.2377, 0.5607, 0.0168], ["Se", "4a", 0.003, 0.8973, 0.0482], ["Se", "4a", 0.0045, 0.9037, 0.2612], ["Se", "4a", 0.0162, 0.1115, 0.7648], ["Se", "4a", 0.0212, 0.1159, 0.5392], ["Se", "4a", 0.2362, 0.367, 0.6411], ["Se", "4a", 0.2372, 0.1281, 0.1502], ["Se", "4a", 0.2383, 0.3751, 0.8447], ["Se", "4a", 0.241, 0.379, 0.0536]]}}, "measured": ["Measured at an unlisted temperature: a = 7.576 Å, b = 12.619 Å and c = 17.654 Å (Morris et al., Chemistry of Materials, 2013; COD 4001807). The relaxed volume is 13.3% larger. In the measured cell, the relaxed fractional coordinates put the farthest atom 0.30 Å from its measured place. One Cs atom's nearest Cs in the measured crystal lies at 4.28 Å, and in the relaxed one those two lie 4.94 Å apart. Either the calculation or the measurement may be at fault, since published coordinates are often much less sure than the cell."], "notes_on_the_results": {"notes": ["Relaxed Cs₂ZnGe₃Se₈: space group P2_12_12_1, 56 atoms in the primitive cell, 34.14 Å³ per atom, 4.10 g/cm³", "Neighbours: Cs1 has 9 Se at 3.77 to 4.37 Å [1 more Se at 4.71 Å]. Cs2 has 9 Se at 3.72 to 4.04 Å. Zn has 4 Se (1 at 2.49, 1 at 2.50 and 2 at 2.51 Å) [ZnSe₄ tetrahedron, angles 101 to 114°]. Ge1, Ge2 and Ge3 have 4 Se at 2.33 to 2.45 Å [GeSe₄ tetrahedron, angles 97 to 117°]. Se1 and Se8 have 2 Ge at 2.41 to 2.45 Å (82 to 102° apart) and 3 Cs at 3.83 to 4.37 Å. Se2 and Se5 have 2 Ge at 2.40 to 2.45 Å (83 to 101° apart) and 2 Cs at 3.88 to 4.14 Å. Se3 and Se6 have 1 Ge at 2.33 to 2.36 Å, 1 Zn at 2.50 to 2.51 Å (Ge–Se–Zn 97 to 105°) and 2 Cs at 3.72 to 3.83 Å. Se4 has 1 Ge at 2.33 Å, 1 Zn at 2.51 Å (Ge–Se–Zn 99°) and 3 Cs (1 at 3.98, 1 at 4.00 and 1 at 4.02 Å). Se7 has 1 Ge at 2.35 Å, 1 Zn at 2.49 Å (Ge–Se–Zn 106°) and 1 Cs at 3.86 Å. The shortest Ge–Ge distance is 3.21 Å and Zn–Ge 3.63 Å.", "Formation energy: −0.662 eV per atom, from bcc Cs (space group Im-3m), hcp Zn (space group P6_3/mmc), Ge (space group Fd-3m) and trigonal Se (space group P3_121).", "Magnetism: no moments survive from a start with parallel spins.", "Band gap (PBE): 1.38 eV, direct, at Γ."]}, "run_times": {"this_calculation": ["The learned potential PET-MAD, first guess at the structure, which DFT may not use (56 atoms): 11 s on 4 vCPUs (Intel Xeon).", "PBE single point, 2 runs (56 atoms): 35 s (6 k-points, spin-polarised) and 45 s (24 k-points) on 16 vCPUs (AMD EPYC).", "PBE relaxation, 2 runs (56 atoms, 6 k-points): 43 s (2 steps) and 62 s (9 steps) on 16 vCPUs.", "PBE single point with band energies, 2 runs (56 atoms, 6 k-points): 56 s (bands at 11 k-points) and 2.0 min (bands at 30 k-points) on 16 vCPUs (AMD EPYC).", "Together these used 98 vCPU-minutes."]}}